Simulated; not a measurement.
{"material": "amorphous Ta₅₉Bi₄₁ oxide", "nominal_atomic_percent": {"Bi": 13.27, "O": 67.64, "Ta": 19.09}, "how_its_cells_were_made": "The learned potential PET-MAD-S 1.6 cooled 6 melts of about 99 atoms (starting temperature 4200 to 4400 K) at 92 to 97 K/ps, with its pressure corrected to DFT's, to 45% of their starting temperature, and then to 300 K in a few ps. VASP, in r²SCAN+rVV10 without spin, then relaxed each glass's atoms and volume at 0 K. Springs kept the hot anions from pairing. So fast a quench leaves more disorder than a real glass has, and the composition may really crystallise or unmix.", "cells": 6, "density": {"method": "The volume that VASP's r²SCAN+rVV10 gave after the learned potential's quench.", "known_error": "It was 4% from the measured density (root mean square) in 45 oxide glasses and dense films.", "g_per_cm3": 8.2}, "thermal_conductivity": {"method": "Calculated by the harmonic theory of Allen and Feldman, in r²SCAN+rVV10 without spin, by our plane-wave PAW DFT code. That relaxed each cell's atoms again at its volume, to 0.003 eV/Å, and found its force constants by perturbation theory, at 500 eV and Γ. They were interpolated to 4×4×4 wavevectors, with the long-ranged forces of the Born charges. A mode's diffusivity sums its couplings to the others by the heat flux, and we gave that sum's delta function a Gaussian's standard deviation of 0.97 to 1 meV, which is four spacings of the lower half of the modes. The modes have Bose–Einstein statistics, and the structure is frozen at every temperature. Anharmonicity, the long free paths of sound waves, any electrons' heat and a film's interfaces are left out.", "known_error": "It usually reads low, and it failed its check on films. For about 55 bulk oxide glasses at room temperature, it gave a median 0.8 of the measured value, and 0.65 to 1.1 for eight in ten. About a quarter of those were measured as diffusivities, which we multiplied by our own heat capacities. For 19 oxide and nitride films the median was 0.8 too, but that range was 0.5 to 1.6, and it predicted the changes between one laboratory's films no better than assuming none. In–Zn and In–Ga–Zn oxides read 0.45 to 0.75, and no oxide of Hf or Zr could be checked. Other temperatures are nearly unchecked, and the cold values can be much lower still, as Si₃N₄'s was at 100 K.", "numerical_tests": "In tests on three to fourteen oxide cells each, other k-points, a higher cutoff or HSE06 moved the value at 300 K by under 2%. Twice the atoms moved Al₂O₃'s by 2%, and SiO₂'s by −1 ± 8%. VASP's force constants, with our own sum, agreed within 3% in two cells.", "cautions": ["Some of these results are doubtful; see the notes after them."], "at_300_k_w_per_m_k": 0.594, "its_standard_error_over_the_cells": 0.02, "by_cell_at_300_k_w_per_m_k": {"1": 0.564, "2": 0.562, "3": 0.628, "4": 0.632, "5": 0.514, "6": 0.662}, "thermal_diffusivity_at_300_k_mm2_per_s": 0.274, "by_temperature_w_per_m_k": {"100 K": 0.311, "150 K": 0.415, "200 K": 0.493, "250 K": 0.551, "300 K": 0.594, "400 K": 0.648, "500 K": 0.679, "600 K": 0.698}, "notes_on_the_results": {"cautions": ["In cells 1 and 6, some interpolated modes away from Γ are imaginary, and are left out."]}}, "minimum_thermal_conductivity": {"method": "Cahill and Pohl's formula, for comparison, with the speeds of sound from Voigt's averages of VASP's r²SCAN+rVV10 elastic constants. For those a learned potential proposed how the ions follow a strain.", "known_error": "For about 75 oxides and nitrides, the value at 300 K was a median 1.0 times the measured one, and 0.7 to 1.6 for eight in ten. Such cells' Young's moduli average about a fifth under the measured ones, so the speeds are probably a tenth low.", "longitudinal_and_transverse_speeds_km_per_s": [3.32, 1.78], "at_300_k_w_per_m_k": 0.61, "at_high_temperature_w_per_m_k": 0.63}, "thermodynamics": {"method": "Our harmonic sums over the same r²SCAN+rVV10 modes of our DFT code, at constant volume.", "known_error": "They weren't checked against measurements. They leave out anharmonicity, expansion, the glass transition and the configurational entropy.", "heat_capacity_j_per_g_k": {"100 K": 0.129, "150 K": 0.178, "200 K": 0.216, "250 K": 0.244, "300 K": 0.264, "400 K": 0.291, "500 K": 0.306, "600 K": 0.316}, "vibrational_entropy_at_300_k_j_per_k_and_mole_of_atoms": 23.7, "zero_point_energy_mev_per_atom": 63.5}, "vibrations": {"method": "Our sums over the same harmonic r²SCAN+rVV10 modes and Allen–Feldman diffusivities of our DFT code, with the cells pooled. A participation ratio is 1 where all atoms share a mode's energy equally.", "known_error": "They weren't checked against measurements. In four cells of various glasses, VASP's wavenumbers agreed within about 5 cm⁻¹ (root mean square). So small a cell describes the lowest band poorly, and overstates a localised mode's participation ratio.", "columns": ["per cent of the modes", "their mean diffusivity in mm²/s", "per cent of the conductivity at 300 K", "their mean participation ratio at Γ", "per cent of the infrared intensity at Γ, by the Born charges of every cell"], "by_wavenumber_per_cm": {"0 to 50": [5.0, 0.482, 11.3, 0.21, 0.4], "50 to 100": [11.6, 0.308, 16.7, 0.23, 1.5], "100 to 150": [10.0, 0.254, 11.7, 0.32, 3.4], "150 to 200": [9.2, 0.218, 8.9, 0.35, 3.4], "200 to 250": [8.0, 0.244, 8.3, 0.35, 6.1], "250 to 300": [7.0, 0.265, 7.6, 0.34, 9.6], "300 to 350": [6.8, 0.288, 7.6, 0.32, 10.1], "350 to 400": [6.2, 0.27, 6.1, 0.29, 7.3], "400 to 450": [5.8, 0.236, 4.7, 0.25, 7.3], "450 to 500": [4.8, 0.229, 3.5, 0.2, 8.4], "500 to 550": [4.4, 0.229, 2.9, 0.18, 6.9], "550 to 600": [4.0, 0.248, 2.6, 0.19, 9.2], "600 to 650": [4.3, 0.274, 2.7, 0.2, 7.5], "650 to 700": [3.5, 0.3, 2.2, 0.21, 7.7], "700 to 750": [2.2, 0.377, 1.5, 0.2, 5.2], "750 to 800": [1.7, 0.292, 0.8, 0.18, 2.0], "800 to 850": [2.2, 0.184, 0.6, 0.14, 1.7], "850 to 900": [2.1, 0.123, 0.3, 0.11, 1.6], "900 to 950": [0.8, 0.063, 0.1, 0.07, 0.4], "950 to 1000": [0.2, 0.028, 0.0, 0.04, 0.2]}}, "dielectric_response": {"method": "Perturbation theory in r²SCAN+rVV10 by our DFT code, on a shifted 2×2×2 mesh, with the ions' part from the harmonic modes at Γ. One soft mode can dominate that part in a cell, so these are medians over every cell.", "known_error": "These weren't themselves checked against measurements. In 356 oxide cells both constants were a median 2% above those of a method in VASP, whose static constant erred by about 25% against measured oxides. That one was 1.6 to 1.8 times too high for five of nine films with much La or Zr, and only 0.4 to 0.6 of the four highest measured constants, those of Nb₂O₅, SrTa₂O₆, LaLuO₃ and a bismuth borate.", "electronic_dielectric_constant": 4.77, "static_dielectric_constant": 27.0, "mean_born_charges_e": {"Bi": 4.41, "O": -2.58, "Ta": 6.09}}, "run_times": ["r²SCAN+rVV10 relaxation, perturbation theory with a field and Allen–Feldman sums in our DFT code, 6 runs (98 to 99 atoms): 599 to 788 s each on 16 vCPUs (AMD EPYC)."]}